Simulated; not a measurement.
{"material": "amorphous Hf₀.₆Sc₀.₄O₁.₃₁N₀.₃₃ on 4H-SiC", "family": "amorphous insulators on GaN and silicon carbide", "design": {"channel": "4H-SiC", "host": "Hf", "guest": "Sc", "share": 0.4, "nitrogen": 0.2}, "what": "one cell of amorphous Hf₀.₆Sc₀.₄O₁.₃₁N₀.₃₃", "formula": "Hf24Sc16N14O51", "method": "Quenched from the melt with the learned potential PET-MAD, which also gave the vibrations, and relaxed with its cell in r²SCAN (our DFT code). The gap with vibrations is from one snapshot, so its difference from the gap at rest is noisy. A gap is at Γ. It passes over one filled level for every 20 anions, and up to as many empty ones that are spread over fewer than ten atoms. The optical permittivity is from r²SCAN in VASP.", "check_against_measurements": {"summary": "Barriers for holes were compared with 18 photoemission values from three groups, mostly of simple oxides on GaN. A change of insulator within one group's values was 0.63 eV off, against 1.03 eV for predicting no change, but among the metal oxides alone it was hardly better than predicting no change. Barriers for electrons failed the same check (1.6 eV off, no better than no change), and oxynitrides, the interface's own dipole and the other properties are unchecked.", "properties": {"barrier for holes": {"bar": "missed, with an error in a change of 0.63 eV, where 0.5 was allowed and predicting no change gives 1.03", "least_change_taken_as_resolved": "0.65 eV"}}, "failed": {"barrier for electrons": "an error in a change of 1.63 eV, against a bar of 0.50 and 1.60 for predicting no change"}}, "known_limit": "Against 12 measured cases on GaN and SiC, ten of this method's conduction edges were within about 0.8 eV, as often high as low. MgO's was about 3 eV too low, and that of an oxide of Al and Ti 1.5 eV too high. So a change in the barrier for electrons between insulators was no better than predicting none.", "caveats": ["By our own rule, a cell is partly crystallised if its cations' strongest Bragg peak is over half a perfect crystal's. Glassy ones have 0.15 to 0.4 of it, and some lie between.", "The hybrid's gaps of these glasses can miss those of real films by about 2 eV either way. Silica's is 9.9 eV against a measured 8.9 (Afanas'ev and Stesmans, 2000), and MgO's barriers on GaN are 2.3 eV for holes and 0.1 for electrons, against a measured 1.2 and 2.8 (Supardan and colleagues, 2019)."], "quench_ps": 13.8, "partly_crystallised": false, "density_g_cm3": 7.099, "optical_permittivity_zz": 4.561, "gap_ev": {"r2scan": 3.253, "hse06": 4.159, "dielectric_dependent_pbe0": 4.653, "dielectric_dependent_pbe0_with_vibrations": 4.588}, "cations": {"Hf": {"anions_around": 6.0, "median_bond_angstrom": 2.126}, "Sc": {"anions_around": 5.75, "median_bond_angstrom": 2.115}}, "largest_force_left_ev_angstrom": 0.091, "structure_from_learned_potential": {"lattice_angstrom": [[11.222, 0.0, 0.0], [0.0, 11.222, 0.0], [0.0, 0.0, 11.222]], "sites_fractional": [["O", 0.0346, 0.3064, 0.9864], ["O", 0.0384, 0.262, 0.675], ["O", 0.6839, 0.6733, 0.0065], ["O", 0.1955, 0.4998, 0.1295], ["O", 0.0154, 0.6014, 0.9517], ["O", 0.3514, 0.5972, 0.6443], ["Hf", 0.8853, 0.2732, 0.4324], ["Hf", 0.6547, 0.2793, 0.6653], ["Sc", 0.5006, 0.7072, 0.0138], ["Hf", 0.4096, 0.0332, 0.9583], ["Hf", 0.5249, 0.3259, 0.9542], ["Hf", 0.4425, 0.7565, 0.5223], ["Hf", 0.3515, 0.2067, 0.7203], ["N", 0.4918, 0.5095, 0.9104], ["O", 0.2419, 0.0858, 0.6383], ["O", 0.8635, 0.4295, 0.8437], ["Hf", 0.0791, 0.1236, 0.5723], ["N", 0.5827, 0.6393, 0.5683], ["O", 0.9112, 0.3115, 0.2416], ["Sc", 0.212, 0.2682, 0.0052], ["O", 0.3361, 0.1112, 0.1168], ["O", 0.6798, 0.3834, 0.0295], ["Sc", 0.0767, 0.6388, 0.1238], ["Hf", 0.0384, 0.4488, 0.8716], ["O", 0.2863, 0.3461, 0.6197], ["O", 0.5612, 0.8745, 0.5908], ["N", 0.2852, 0.4081, 0.3511], ["O", 0.2173, 0.7173, 0.2288], ["O", 0.9364, 0.0832, 0.9522], ["Sc", 0.1092, 0.3925, 0.5863], ["Sc", 0.2476, 0.8383, 0.0666], ["Hf", 0.9426, 0.199, 0.0965], ["O", 0.5302, 0.3024, 0.2406], ["Sc", 0.5169, 0.586, 0.7433], ["O", 0.4192, 0.0174, 0.7656], ["O", 0.3717, 0.3447, 0.0548], ["N", 0.8174, 0.614, 0.5191], ["O", 0.381, 0.1407, 0.3502], ["Hf", 0.2, 0.8215, 0.3789], ["O", 0.9029, 0.865, 0.882], ["O", 0.5411, 0.1541, 0.0164], ["N", 0.8976, 0.0912, 0.4968], ["Sc", 0.9454, 0.9285, 0.0502], ["Hf", 0.9792, 0.6155, 0.4268], ["O", 0.7855, 0.8689, 0.4767], ["Sc", 0.981, 0.7252, 0.8075], ["O", 0.6634, 0.4642, 0.7395], ["Hf", 0.6742, 0.5, 0.4721], ["N", 0.7986, 0.6691, 0.7693], ["O", 0.2513, 0.9468, 0.923], ["Hf", 0.6535, 0.03, 0.0909], ["O", 0.0702, 0.8099, 0.0674], ["O", 0.0885, 0.2229, 0.4182], ["Sc", 0.3221, 0.5737, 0.26], ["N", 0.001, 0.4341, 0.4508], ["O", 0.3926, 0.8549, 0.3757], ["O", 0.1561, 0.773, 0.7819], ["N", 0.0501, 0.5328, 0.7008], ["N", 0.7199, 0.2182, 0.3621], ["O", 0.1203, 0.98, 0.4452], ["Hf", 0.5957, 0.0105, 0.7126], ["N", 0.5122, 0.2621, 0.782], ["O", 0.411, 0.6143, 0.4097], ["O", 0.2752, 0.8199, 0.5784], ["O", 0.2912, 0.1766, 0.8801], ["O", 0.2275, 0.9434, 0.2403], ["Hf", 0.7055, 0.3312, 0.2115], ["Hf", 0.4128, 0.9852, 0.2453], ["Hf", 0.1799, 0.6689, 0.6425], ["Sc", 0.3501, 0.2744, 0.2274], ["N", 0.533, 0.3702, 0.5123], ["O", 0.9942, 0.5646, 0.256], ["Hf", 0.9582, 0.9001, 0.5081], ["Sc", 0.1343, 0.0927, 0.2881], ["O", 0.3117, 0.6974, 0.9734], ["Hf", 0.3755, 0.4586, 0.5012], ["O", 0.7384, 0.1422, 0.7521], ["Hf", 0.5412, 0.2194, 0.4102], ["O", 0.154, 0.2469, 0.1849], ["O", 0.1636, 0.6425, 0.4624], ["O", 0.0128, 0.7967, 0.3686], ["Hf", 0.8504, 0.5068, 0.6744], ["Sc", 0.7278, 0.0418, 0.4381], ["O", 0.5549, 0.7419, 0.825], ["Hf", 0.3271, 0.5206, 0.9911], ["N", 0.7851, 0.3692, 0.5612], ["O", 0.7695, 0.8967, 0.0691], ["O", 0.6126, 0.9669, 0.9078], ["O", 0.2176, 0.4177, 0.8876], ["O", 0.7485, 0.9072, 0.7225], ["O", 0.7655, 0.1678, 0.1125], ["Sc", 0.7161, 0.5211, 0.9131], ["O", 0.9965, 0.0539, 0.1836], ["O", 0.5948, 0.0207, 0.2654], ["O", 0.0028, 0.7552, 0.6063], ["Hf", 0.7214, 0.7518, 0.6079], ["Sc", 0.2343, 0.9339, 0.7436], ["Hf", 0.7221, 0.8094, 0.8937], ["N", 0.5962, 0.1221, 0.5592], ["N", 0.4483, 0.8963, 0.084], ["O", 0.709, 0.4805, 0.3025], ["Sc", 0.0938, 0.396, 0.2886], ["O", 0.4381, 0.5866, 0.1338], ["O", 0.024, 0.9845, 0.6817], ["Sc", 0.8814, 0.0345, 0.7875]]}, "structure_after_r2scan": {"lattice_angstrom": [[11.482, 0.111, 0.106], [0.111, 11.112, -0.419], [0.106, -0.419, 11.046]], "sites_fractional": [["O", 0.0423, 0.3035, 0.9849], ["O", 0.0711, 0.2915, 0.6857], ["O", 0.7033, 0.6629, 0.0125], ["O", 0.192, 0.4772, 0.1421], ["O", 0.9758, 0.5598, 0.9609], ["O", 0.3345, 0.6206, 0.6214], ["Hf", 0.8768, 0.277, 0.4241], ["Hf", 0.6631, 0.2795, 0.6702], ["Sc", 0.5227, 0.6854, 0.0302], ["Hf", 0.4028, 0.0011, 0.9567], ["Hf", 0.5467, 0.3467, 0.9381], ["Hf", 0.4323, 0.7531, 0.5247], ["Hf", 0.3254, 0.2418, 0.7499], ["N", 0.4751, 0.5239, 0.9124], ["O", 0.2363, 0.107, 0.652], ["O", 0.8851, 0.4146, 0.7915], ["Hf", 0.0761, 0.1352, 0.5844], ["N", 0.5755, 0.6309, 0.58], ["O", 0.9431, 0.2999, 0.2515], ["Sc", 0.2158, 0.2625, 0.0121], ["O", 0.3854, 0.1019, 0.1177], ["O", 0.7009, 0.4064, 0.0332], ["Sc", 0.0753, 0.6208, 0.1134], ["Hf", 0.0504, 0.4192, 0.838], ["O", 0.3021, 0.3659, 0.6269], ["O", 0.5565, 0.8694, 0.5848], ["N", 0.2658, 0.4196, 0.3833], ["O", 0.2022, 0.7193, 0.2179], ["O", 0.9385, 0.0723, 0.9445], ["Sc", 0.1426, 0.3912, 0.5457], ["Sc", 0.2461, 0.8131, 0.0684], ["Hf", 0.9473, 0.1987, 0.0889], ["O", 0.514, 0.3362, 0.2805], ["Sc", 0.573, 0.583, 0.7646], ["O", 0.4154, 0.9762, 0.7628], ["O", 0.3769, 0.3418, 0.0482], ["N", 0.8067, 0.6227, 0.4997], ["O", 0.3902, 0.1431, 0.3542], ["Hf", 0.1978, 0.8353, 0.3749], ["O", 0.9065, 0.8388, 0.8736], ["O", 0.5754, 0.2248, 0.0681], ["N", 0.8974, 0.1033, 0.4749], ["Sc", 0.9359, 0.9249, 0.045], ["Hf", 0.9657, 0.635, 0.4074], ["O", 0.7821, 0.8802, 0.4828], ["Sc", 0.0427, 0.7132, 0.8736], ["O", 0.6559, 0.4185, 0.8038], ["Hf", 0.6734, 0.4955, 0.4678], ["N", 0.7669, 0.644, 0.7579], ["O", 0.2539, 0.9147, 0.9274], ["Hf", 0.6486, 0.0578, 0.0869], ["O", 0.0529, 0.794, 0.0514], ["O", 0.0929, 0.2378, 0.4365], ["Sc", 0.2988, 0.5788, 0.2812], ["N", 0.9991, 0.4665, 0.471], ["O", 0.3846, 0.8442, 0.3692], ["O", 0.1425, 0.8004, 0.7635], ["N", 0.0715, 0.5532, 0.7144], ["N", 0.7149, 0.2273, 0.354], ["O", 0.1183, 0.9942, 0.4485], ["Hf", 0.5811, 0.0208, 0.7145], ["N", 0.5006, 0.232, 0.7834], ["O", 0.4297, 0.6064, 0.3986], ["O", 0.2671, 0.8378, 0.5698], ["O", 0.2782, 0.1402, 0.8926], ["O", 0.2304, 0.9536, 0.2352], ["Hf", 0.6762, 0.3301, 0.1993], ["Hf", 0.4177, 0.9719, 0.2455], ["Hf", 0.1613, 0.685, 0.6222], ["Sc", 0.3627, 0.2661, 0.2271], ["N", 0.5431, 0.3701, 0.5393], ["O", 0.991, 0.5517, 0.2445], ["Hf", 0.9505, 0.9139, 0.4963], ["Sc", 0.1235, 0.0967, 0.2916], ["O", 0.2062, 0.6465, 0.9646], ["Hf", 0.3918, 0.471, 0.5136], ["O", 0.7376, 0.1405, 0.7569], ["Hf", 0.5407, 0.2199, 0.4219], ["O", 0.1794, 0.2352, 0.1922], ["O", 0.1684, 0.6609, 0.4304], ["O", 0.0068, 0.8136, 0.3469], ["Hf", 0.8875, 0.5218, 0.6417], ["Sc", 0.7272, 0.043, 0.4223], ["O", 0.5586, 0.7475, 0.8587], ["Hf", 0.3196, 0.5103, 0.9947], ["N", 0.7842, 0.3813, 0.566], ["O", 0.7606, 0.9144, 0.0508], ["O", 0.5828, 0.0091, 0.9223], ["O", 0.2338, 0.3773, 0.8693], ["O", 0.7251, 0.9017, 0.7411], ["O", 0.7796, 0.1753, 0.1124], ["Sc", 0.7875, 0.5118, 0.9244], ["O", 0.0028, 0.0543, 0.171], ["O", 0.5944, 0.0173, 0.2584], ["O", 0.9972, 0.7552, 0.5712], ["Hf", 0.7093, 0.7534, 0.6024], ["Sc", 0.244, 0.9469, 0.7419], ["Hf", 0.7286, 0.7897, 0.8926], ["N", 0.6083, 0.1149, 0.5536], ["N", 0.4314, 0.8629, 0.0825], ["O", 0.7083, 0.4828, 0.294], ["Sc", 0.0957, 0.3982, 0.2839], ["O", 0.3993, 0.6058, 0.1321], ["O", 0.9973, 0.0032, 0.6703], ["Sc", 0.8643, 0.0169, 0.7915]]}, "run_times": ["r²SCAN and HSE06 on the channel's crystal in our DFT code (8 atoms): 8 s on 16 vCPUs (Intel Xeon).", "melt, quench and vibrations of the glass with PET-MAD, 6 runs (105 atoms): 1,985 to 2,296 s each on 4 vCPUs (AMD EPYC).", "r²SCAN relaxation of the glass in our DFT code, 6 runs (105 atoms): 165 to 854 s each on 16 vCPUs (AMD EPYC, Intel Xeon).", "levels of the glass in our DFT code, once with HSE06 and twice with dielectric-dependent PBE0, 6 runs (105 atoms): 443 to 799 s each on 16 vCPUs (AMD EPYC, Intel Xeon).", "melt and quench of the insulator on the channel with PET-MAD, 10 runs (279 atoms): 858 to 1,292 s each on 16 vCPUs (AMD EPYC, Intel Xeon).", "r²SCAN relaxation of the stack in our DFT code, 10 runs (375 atoms): 263 to 704 s each on 16 vCPUs (AMD EPYC, Intel Xeon)."]}